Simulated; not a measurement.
{"film": "amorphous SiO₂ of ordinary density, built by bond switching", "guest": "Cr", "method": "Plane-wave PAW DFT in our DFT code, at Γ, in fixed periodic cells with one added atom of the guest. Many starts were proposed by a learned potential, and r²SCAN found every structure here, with a cutoff of 330 eV, coarse grids and a held total spin. Energies are single points at those structures, with a free spin and the program's search for lower electronic states, in r²SCAN, r²SCAN+rVV10 and PBEsol at 570 eV, and in HSE06 and DD-PBE0 at 510 eV. (The cutoffs are smooth, and the program's warnings quote their upper ends, 10% higher.) Another method may prefer another site, spin or path than r²SCAN's. DD-PBE0 is PBE0 with 1/ε∞ of exact exchange, here 0.47. A full shell with a wide gap was tested for a magnetic state only in r²SCAN. There is no spin–orbit coupling, and no thermal or zero-point term. A cell's highest filled and lowest empty Kohn–Sham levels are given where they lie at the guest, shifted for its images, which can put them outside the gap.", "cells": "The film is modelled by 5 periodic cells, with no surface, which were chosen from 12 for a low energy and a wide gap. Each was built from chosen groups, with no dangling bond, by Wooten, Winer and Weaire's bond switching on our own rough springs, at a chosen 2.2 g/cm³, so its chemistry is assumed, and a deposited film has more defects. The learned potential PET-MAD-S 1.6 then relaxed each, with or without a brief anneal, and kept whichever of 50 or more local disturbances lowered it, and r²SCAN+rVV10 relaxed it to zero stress. This record uses 2 of them.", "check_against_measurements": "We found no measured energy of solution or charge level to check these against. Ten ions' bonds in silica, two silicate glasses and As₂Se₃ were a mean of 3.7% from those in X-ray absorption, and mostly too long, which missed our mark of 3%. The measured ions have compensating charges nearby, which these lack, and six are in a glass of another composition.", "known_errors": "Cells scatter by a median 0.14 eV, and in 10 trials another seed's first search moved the stablest energy by a mean of 0.15 eV (each about 6% of a typical one), and at worst by 0.65 eV. In cells four times as large, 9 energies at charge +1 moved by a mean of 0.02 eV (about 1%), 16 at +2 by 0.10 eV (2%), and 10 at higher charges by 0.25 eV (5%), and at worst by 0.53 eV. About a tenth of charged sites have a potential that is centred away from the guest, and can be further off. VASP's r²SCAN, at the same structures, differed from 21 energies of solution by a mean of 0.04 eV (1.5%). A search twice as hard found a site over 0.1 eV lower for 16 of 81 charges, and ended that much higher for 3. Real films have rarer and deeper sites, and other defects, than a few small cells do, and their density may differ.", "film_alone": {"atoms_in_a_cell": {"Si": 36, "O": 72}, "density_g_per_cm3": 2.27, "r²SCAN_permittivity_at_Γ_as_a_median_of_three_cells": {"static": 3.81, "optical": 2.13}, "gap_at_Γ_eV": {"r²SCAN": 6.45, "r²SCAN+rVV10": 6.32, "PBEsol": 5.72, "HSE06": 7.55, "DD-PBE0": 10.63}}, "definitions": "An energy of solution is that of moving one atom from its own crystal (antiferromagnetic bcc Cr, relaxed in each semilocal method on a dense mesh), or from the vacuum, to the lowest site found in a cell. Any electrons go to or from the middle of that method's gap. A real contact sets another Fermi level, and each eV higher adds the charge × 1 eV, so a negative energy needn't mean that the metal dissolves. A charge is the whole cell's, and needn't be the guest's oxidation state. Its images are corrected by Kumagai and Oba's scheme. Charges from 0 to +3 were tried. A learned potential relaxed over 100 starts in a cell, in its voids and its bonds, and at each charge r²SCAN relaxed the lowest few and some others. The guest replaces no atom, so a slow reaction with the film could end lower. A charge has values only if r²SCAN leaves no loose electron, hole or spin in the film in at least half of the cells, though the film's own bonds may take up or give a pair of electrons. A level under 0 or over the gap lies in a band. Two of the film's atoms count as bonded up to 0.33 Å over their covalent radii's sum, unless both are Si, Ge, B or P and they share two or more N, O or C neighbours. A bond is listed as broken or made only if their distance also changes by over 0.5 Å, and a metal's contacts with metals, Si or Ge aren't listed.", "stablest_charge_at_mid-gap": {"r²SCAN": "+1", "r²SCAN+rVV10": "+1", "PBEsol": "+1", "HSE06": "+1", "DD-PBE0": "+2"}, "its_mean_energy_of_solution_eV": {"from_its_crystal": {"r²SCAN": 1.74, "r²SCAN+rVV10": 1.65, "PBEsol": 2.88}, "from_the_free_atom": {"r²SCAN": -1.75, "r²SCAN+rVV10": -2.1, "PBEsol": -1.87, "HSE06": -1.81, "DD-PBE0": -2.29}}, "references'_moments_μB": {"the_free_atom": 6.0, "an_atom_of_its_crystal": {"r²SCAN": 2.4, "r²SCAN+rVV10": 2.4, "PBEsol": 0.0}}, "mean_charge_levels_over_the_valence_edge_eV": {"r²SCAN": {"+3/+2": -0.96, "+2/+1": 2.41, "+1/0": 4.59}, "r²SCAN+rVV10": {"+3/+2": -0.95, "+2/+1": 2.41, "+1/0": 4.58}, "PBEsol": {"+3/+2": -0.92, "+2/+1": 2.23, "+1/0": 3.94}, "HSE06": {"+3/+2": -0.5, "+2/+1": 3.32, "+1/0": 5.5}, "DD-PBE0": {"+3/+2": 0.88, "+2/+1": 5.33, "+1/0": 7.63}}, "methods_agree_on": {"the_stablest_charge": false, "the_sign_from_its_crystal": true, "the_sign_from_the_free_atom": true}, "by_charge": {"+1": {"mean_from_its_crystal_eV": {"r²SCAN": 1.74, "r²SCAN+rVV10": 1.65, "PBEsol": 2.88}, "mean_from_the_free_atom_eV": {"r²SCAN": -1.75, "r²SCAN+rVV10": -2.1, "PBEsol": -1.87, "HSE06": -1.81, "DD-PBE0": -2.27}, "r²SCAN_lowest_sites": {"cell 1": {"from_its_crystal_eV": 1.78, "charge_correction_in_that_eV": 0.41, "film's_bonds_changed": "none", "neighbours_Å": "O 2.14, O 2.21, O 2.42", "guest's_Bader_charge_e": 0.94, "cell's_moment_μB": 5.0, "guest's_Hirshfeld_moment_μB": 4.57, "highest_filled_level": {"over_the_film's_valence_edge_eV": 3.38, "share_on_the_guest": 0.86}, "atoms_within_3.6_Å_of_the_guest_xyz": "O 0.20 1.70 1.28; O 1.12 -1.60 -1.04; O -2.00 -0.12 -1.35; O -0.67 2.07 -1.75; O 2.58 -0.68 0.94; Si 2.69 -1.31 -0.56; Si -1.90 1.19 -2.33; Si -1.11 2.12 2.18; Si 1.40 2.82 0.98; O -1.08 -2.96 1.08; O -2.46 1.78 1.38; O 2.69 1.94 0.66; Si -2.47 -1.65 -1.71; Si 0.40 -2.85 -1.88; O -1.13 -2.43 -2.18"}, "cell 2": {"charge_correction_in_that_eV": 0.44, "film's_bonds_changed": "none", "neighbours_Å": "O 2.11, O 2.12", "guest's_Bader_charge_e": 0.9, "cell's_moment_μB": 5.0, "guest's_Hirshfeld_moment_μB": 4.63, "highest_filled_level": {"over_the_film's_valence_edge_eV": 2.22, "share_on_the_guest": 0.84}, "lowest_empty_level": {"over_the_film's_valence_edge_eV": 5.0, "share_on_the_guest": 0.41}, "atoms_within_3.6_Å_of_the_guest_xyz": "O -1.50 0.45 1.41; O 1.34 -0.96 -1.33; O -0.71 -0.23 -2.69; O -1.28 -2.22 1.37; Si 0.57 -1.21 -2.78; Si -1.96 -0.99 2.17; Si 2.37 -2.07 -0.67; O 1.41 -3.00 0.21; Si -2.43 1.86 1.35; O -2.36 2.55 -0.09; O 3.36 -1.23 0.24; O -2.91 -2.00 -0.69"}}}, "+2": {"mean_from_its_crystal_eV": {"r²SCAN": 2.55, "r²SCAN+rVV10": 2.4, "PBEsol": 3.5}, "mean_from_the_free_atom_eV": {"r²SCAN": -0.94, "r²SCAN+rVV10": -1.35, "PBEsol": -1.24, "HSE06": -1.35, "DD-PBE0": -2.29}, "r²SCAN_lowest_sites": {"cell 1": {"from_its_crystal_eV": 2.42, "charge_correction_in_that_eV": 1.68, "film's_bonds_changed": "none", "neighbours_Å": "O 2.03, O 2.04, O 2.04, O 2.04", "guest's_Bader_charge_e": 1.5, "cell's_moment_μB": 4.0, "guest's_Hirshfeld_moment_μB": 3.7, "highest_filled_level": {"over_the_film's_valence_edge_eV": -0.47, "share_on_the_guest": 0.83}, "lowest_empty_level": {"over_the_film's_valence_edge_eV": 2.0, "share_on_the_guest": 0.77}}, "cell 2": {"charge_correction_in_that_eV": 1.66, "film's_bonds_changed": "none", "neighbours_Å": "O 2.03, O 2.03, O 2.06, O 2.18, O 2.57", "guest's_Bader_charge_e": 1.5, "cell's_moment_μB": 4.0, "guest's_Hirshfeld_moment_μB": 3.69, "highest_filled_level": {"over_the_film's_valence_edge_eV": -0.32, "share_on_the_guest": 0.86}, "lowest_empty_level": {"over_the_film's_valence_edge_eV": 2.05, "share_on_the_guest": 0.77}, "atoms_within_3.6_Å_of_the_guest_xyz": "O -1.15 0.37 1.63; O 0.90 -0.83 -1.62; O 0.58 1.91 -0.53; O -0.24 -2.16 0.13; O 1.26 -0.30 2.23; Si -0.03 -2.24 -1.55; Si -0.24 -0.37 2.83; Si 2.03 0.19 -2.35; O -1.49 -1.84 -2.08; O -3.02 0.90 0.01; O 2.80 0.94 -1.13; Si 2.23 2.23 -0.34; Si -0.54 3.14 -0.52; Si -2.82 0.69 1.60; Si -1.14 -2.78 1.43; O -0.77 -1.88 2.74; O -0.96 3.13 1.02; O -1.75 2.70 -1.46; O 2.44 2.24 1.24"}}}, "+3": {"mean_from_its_crystal_eV": {"r²SCAN": 6.73, "r²SCAN+rVV10": 6.51, "PBEsol": 7.28}, "mean_from_the_free_atom_eV": {"r²SCAN": 3.25, "r²SCAN+rVV10": 2.76, "PBEsol": 2.53, "HSE06": 2.93, "DD-PBE0": 2.15}, "r²SCAN_lowest_sites": {"cell 1": {"from_its_crystal_eV": 6.88, "charge_correction_in_that_eV": 3.71, "film's_bonds_changed": "none", "neighbours_Å": "O 1.89, O 1.90, O 1.98, O 1.98", "guest's_Bader_charge_e": 1.89, "cell's_moment_μB": 3.0, "guest's_Hirshfeld_moment_μB": 2.86, "lowest_empty_level": {"over_the_film's_valence_edge_eV": -1.95, "share_on_the_guest": 0.73}, "atoms_within_3.6_Å_of_the_guest_xyz": "O 0.50 0.15 -1.82; O -1.79 -0.23 0.60; O 0.24 1.82 0.73; O -0.14 -1.81 -0.79; Si 0.26 -1.46 -2.37; O -0.85 -2.49 1.43; Si -2.86 0.92 -0.13; Si 0.12 -3.09 0.29; O -2.51 0.80 -1.68; Si -2.32 -1.81 1.17; Si 1.65 2.27 1.65; O -2.34 2.34 0.39; Si -0.99 3.08 0.83; O 1.67 -2.84 0.60; Si 0.74 1.46 -2.93; O 2.92 1.84 0.79"}, "cell 2": {"charge_correction_in_that_eV": 3.77, "film's_bonds_changed": "none", "neighbours_Å": "O 1.95, O 1.95, O 1.95, O 1.98, O 2.03", "guest's_Bader_charge_e": 1.88, "cell's_moment_μB": 3.0, "guest's_Hirshfeld_moment_μB": 2.79, "lowest_empty_level": {"over_the_film's_valence_edge_eV": -1.18, "share_on_the_guest": 0.72}, "atoms_within_3.6_Å_of_the_guest_xyz": "O -1.18 1.50 -0.38; O 0.20 0.40 -1.89; O -1.57 -1.08 0.42; O 1.84 0.71 -0.15; O 0.77 -1.67 0.84; Si -0.73 -2.11 1.46; Si 1.89 0.70 -1.85; Si -0.93 1.65 -2.03; Si 2.84 0.81 1.29; Si -1.67 2.75 0.66; O -0.86 -1.46 2.89; O -1.88 1.94 2.03; Si -3.28 -0.89 0.19; Si 2.41 -2.16 1.23; O 1.99 1.52 2.45; O 2.41 -0.64 -2.51; O 3.05 -0.74 1.67"}}}}, "run_times": ["the guest's starting places, by geometry alone, 2 runs: 10 to 17 s each on 4 vCPUs (AMD EPYC 9755).", "relaxations with a learned potential, and not DFT, 16 runs (109 atoms): 3 to 18 s each on one shared H100.", "relaxations at each charge, in r²SCAN at the searches' cutoff, in our DFT code, 2 runs (109 atoms): 233 to 234 s each on one H100.", "single points in r²SCAN, then r²SCAN+rVV10, then PBEsol, with the search for lower states, in our DFT code, 10 runs (108 to 109 atoms): 51 to 281 s each on 8 vCPUs (AMD EPYC, AMD EPYC 9755).", "single points in HSE06, then DD-PBE0, with the search for lower states, in our DFT code, 2 runs (108 atoms): 14 to 21 s each on one H200.", "single points in HSE06, then DD-PBE0, with the search for lower states, in our DFT code, 8 runs (109 atoms): 34 to 48 s each on one H100.", "relaxations of the film with the guest taken out, in r²SCAN at the searches' cutoff, in our DFT code, 2 runs (108 atoms): 184 to 253 s each on 4 vCPUs (AMD EPYC 9755).", "the free atom in r²SCAN, in our DFT code (1 atoms): 26 s on 8 vCPUs (AMD EPYC).", "the free atom in r²SCAN+rVV10, in our DFT code (1 atoms): 35 s on 8 vCPUs (AMD EPYC).", "the free atom in PBEsol, in our DFT code (1 atoms): 19 s on 8 vCPUs (AMD EPYC).", "the free atom in HSE06, in our DFT code (1 atoms): 29 s on 8 vCPUs (AMD EPYC).", "the free atom in DD-PBE0, in our DFT code (1 atoms): 70 s on 8 vCPUs (AMD EPYC).", "the guest's own crystal, relaxed in r²SCAN, in our DFT code (2 atoms): 11 s on 8 vCPUs (AMD EPYC).", "the guest's own crystal, relaxed in r²SCAN+rVV10, in our DFT code (2 atoms): 11 s on 8 vCPUs (AMD EPYC).", "the guest's own crystal, relaxed in PBEsol, in our DFT code (2 atoms): 16 s on 8 vCPUs (AMD EPYC)."]}